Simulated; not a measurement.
{"site": "a dangling bond on As, backed by three Ga", "place": "1.2 Å into the GaAs from interface 2, the lower (110) face of GaAs under HfO₂", "stack": "HfO₂ on GaAs(110)", "series": ["a molecule that passivates one dangling bond and frees an H atom (at H110, a dangling bond on As, backed by three Ga) in a stack of HfO₂ on GaAs(110), by the molecule", "the step X• + HF → X–F + H (X is the site's own atom), at the dangling bonds in a stack of HfO₂ on GaAs(110)"], "model": "The clean cell has 217 atoms and is 11.3 × 12.0 Å in the plane. It repeats 16 Å of GaAs and 11 Å of amorphous HfO₂, with no vacuum. The cell is a periodic stack of 16 Å of GaAs(110), at its own r²SCAN lattice in the plane, and 11 Å of amorphous HfO₂, of about 9.7 g/cm³. The channel's two faces have 10 As–Hf, 10 Ga–O, 2 Ga–H and 2 As–H bonds. The film has just enough oxygen to close every shell. The learned potentials NEP89 and PET-MAD melted the film and cooled it over about 160 ps, with restraints that kept the faces' chosen bonds, the layers and a small dipole, and kept it from crystallising. It was chosen from several such quenches for a clean gap and a weak field in the channel, in r²SCAN. r²SCAN made and undid 12 defects in it, to let it settle, and relaxed its atoms and its period. A real interface has many local structures, and this is only one model. Its faces' As was allowed to bond to the film's metal but not to O, which sets a large dipole. One As atom there is threefold. In HSE06 the film's bands, and probably its defects' levels with them, lie 1.1 eV lower against the channel than on a cation-terminated (001) face, and the barrier for electrons is 1.0 eV in place of 2.1.", "method": "Plane-wave PAW DFT in our DFT code, with waves that fade out about a cutoff of 510 eV and end at 561, the one k-point (¼, ¼, ¼) and 0.01 eV of Gaussian smearing. A model of springs sketched routes for this step, with its possible partners and the sides from which they meet. A learned potential followed those, and proposed 3 routes. The meta-GGA r²SCAN took a single point at each one's top, and relaxed the ends of each, with all atoms free in a fixed lattice. It ran a climbing-image nudged elastic band of five inner images on 1 of them. The values in the screened hybrid HSE06, the double range-separated hybrid HISS, the long-range corrected hybrid LC-ωPBE, r²SCAN+rVV10 and the GGA RPBE are single points on r²SCAN's structures. The periodic images of each stage's fitted dipole are removed by this study's own model of layered dielectrics. Every functional's start, top and end were solved with a search for lower electronic states. This is one step at one site of one model, and another mechanism can be lower. The energies have no vibrations, tunnelling or temperature.", "known_errors": "Against 10 measured activation energies of H₂'s reaction with dangling bonds and of the H's loss, with zero-point terms, HSE06 was 0.35 eV off on average (16% of their size). That missed our marks, but beat predicting no change between like cases. The others' mean misses were: HISS 0.36 eV (17%), r²SCAN 0.39 eV (18%). At the Si and Ge of a channel, its barriers counted from H₂ in the gas were on average 0.33 eV too low (21%), and its energies to free an H atom 0.48 eV too high (18%). Some of the measured barriers count from H₂ dissolved in the oxide, which could move that first error by 0.1 eV (6%) either way. Those are all in Si, SiGe, SiC or SiO₂, and no other material's, passivant's or step's energy was checked. In 162 cases drawn at random, a wider search from another seed found a top over 0.1 eV lower in r²SCAN for 11, by up to 1.05 eV (65% of its barrier). In 124 cases, VASP's r²SCAN barrier on the same structures differed by 0.01 eV on average (0.9%). A site alone was relaxed once from the clean stack's structure, with no search for lower forms. ", "notes": ["In r²SCAN the H that is given off ends bonded to Hf140 and Hf198, and not as a free atom.", "In r²SCAN the program warned that an end may lie above its minimum, which would make the barrier from it too low.", "In r²SCAN the path from the end has to climb at least 2.01 eV out of a well past the top, which is more than its barrier. So no rate is given that way.", "In r²SCAN the path passes a well of at least 2.01 eV, so it is more than one step, and only one of its tops was climbed.", "In r²SCAN the path dips at least 2.01 eV under its start on that side of the top, so the barrier from that dip is higher.", "The hybrids' values are single points on r²SCAN's path.", "In r²SCAN another route's start, with the reactants placed otherwise, lies 0.05 eV under this one's, so the barrier from there is that much higher.", "In HSE06, HISS, LC-ωPBE, r²SCAN, r²SCAN+rVV10 and RPBE the top has a hole in the stack's own bands, or on atoms further from the site. Its energy then may depend on this thin cell, so no barrier or reaction energy uses it.", "In HSE06, HISS, r²SCAN, r²SCAN+rVV10 and RPBE the end has a hole in the stack's own bands, or on atoms further from the site. Its energy then may depend on this thin cell, so no barrier or reaction energy uses it.", "In LC-ωPBE the end has spin or a change of bonds elsewhere in the stack. Its energy then depends on this thin cell, so no barrier or reaction energy uses it."], "conventions": "The reaction energy is the end's less the start's. Each is this route's own local minimum, with the reactants or the products side by side, and their lowest form can lie well under it. Atoms keep their numbers in the clean stack, but for added ones and the site's own H, which follow those, and z runs across the layers. Each near atom is given in one periodic image, so a bond may cross the cell's edge. An IAO charge is an atom's charge in our DFT code's intrinsic atomic orbitals.", "bonds_in_r²SCAN": {"broken": ["F218–H219"], "formed": ["As12–F218", "Hf140–H219", "Hf198–H219"]}, "paths": {"r²SCAN": {"distance_along_it_angstrom": [0.0, 2.92, 5.69, 8.6, 10.71, 12.73, 14.52], "uncorrected_energy_eV": [0.0, -0.25, -2.01, -0.52, 0.52, 1.44, 0.64], "lengths_angstrom": {"As12–F218": [3.35, 3.1, 3.58, 4.04, 2.8, 1.82, 1.78], "Hf140–H219": [5.52, 4.1, 5.04, 5.07, 4.56, 3.61, 2.24], "Hf198–H219": [3.61, 3.14, 3.06, 3.13, 2.97, 2.29, 1.97], "F218–H219": [0.95, 0.98, 2.81, 3.37, 2.55, 2.26, 3.01]}}}, "hydrogen's_vibrations_in_r²SCAN": {"moving_atoms_with_all_others_held": ["H219"], "harmonic_modes_per_cm": {"start": [479, 535, 3438], "top": ["235i", 779, 924], "end": [806, 1001, 1325]}, "zero_point_energy_to_add_eV": {"barrier": {"H": -0.17, "D": -0.121}, "reverse_barrier": {"H": -0.089, "D": -0.063}, "reaction_energy": {"H": -0.082, "D": -0.058}}}, "electrons_in_HSE06": {"gap of GaAs, eV": 1.25, "start": {"iao_charges": {"F218": -0.46, "H219": 0.45, "As12": -0.3}, "hirshfeld_spins": {"As9": 0.65}, "localised orbitals over the valence edge of GaAs": [{"eV": 1.02, "spin": "down", "filling": 0.0, "largest_shares": {"As9": 0.51}}]}, "top": {"iao_charges": {"F218": -0.53, "H219": -0.27, "As12": 0.49}, "hirshfeld_spins": {"As70": 0.03, "As16": 0.02, "As51": 0.02, "As54": 0.02}}, "end": {"iao_charges": {"F218": -0.5, "H219": -0.29, "As12": 0.47}, "hirshfeld_spins": {"As87": 0.05, "As70": 0.04, "As79": 0.03, "As86": 0.03}}}, "ends_in_r²SCAN": {"start": [{"atom": "F218", "bonds_angstrom": {"H219": 0.946}}, {"atom": "H219", "bonds_angstrom": {"F218": 0.946}}, {"atom": "As12", "bonds_angstrom": {"Ga10": 2.403, "Ga11": 2.448, "Ga21": 2.474}, "bond_angles_degrees": [96.6, 102.7, 105.4]}], "end": [{"atom": "F218", "bonds_angstrom": {"As12": 1.781}}, {"atom": "H219", "bonds_angstrom": {"Hf198": 1.966, "Hf140": 2.238}, "bond_angles_degrees": [103.3]}, {"atom": "As12", "bonds_angstrom": {"F218": 1.781, "Ga21": 2.467, "Ga10": 2.474, "Ga11": 2.515}, "bond_angles_degrees": [93.9, 95.3, 106.5, 117.2, 119.4, 123.0]}]}, "near_atoms_in_r²SCAN_angstrom": {"start": {"H219": [-1.8, 1.71, 0.98], "As12": [-0.36, -0.08, 1.89], "F218": [-2.08, 2.62, 0.9], "Hf198": [-1.68, -0.44, -1.92], "O161": [-1.89, -1.48, -0.29], "O126": [0.26, -0.82, -2.5], "O138": [-1.95, 1.52, -1.58], "O108": [2.57, 1.35, 0.79], "Ga10": [1.27, 1.65, 2.25], "Hf152": [3.25, -0.51, 0.24], "Ga11": [0.94, -2.13, 2.25], "O176": [2.77, -0.49, -1.66], "O109": [2.26, -2.29, 0.72], "Hf140": [1.71, 0.49, -3.1], "O204": [0.06, 1.78, -3.52], "O144": [2.54, 2.06, -2.03], "As9": [-0.01, 3.8, 2.21], "Hf113": [-1.22, 3.2, -2.46], "Ga21": [-1.66, -0.2, 3.99], "O105": [-4.12, 1.17, 0.46], "O186": [0.42, 4.08, -1.77], "As7": [-0.61, -4.01, 1.96], "Hf200": [-4.05, 2.3, -1.27], "O153": [-2.89, 3.91, -1.4], "As16": [-3.16, 1.75, 4.03], "Ga19": [-1.72, 3.76, 4.05], "Ga4": [-4.84, 1.65, 2.24], "H104": [-3.58, 5.58, 0.97]}, "top, those over 0.1 Å from the start": {"H219": [0.0, 0.0, 0.0], "As12": [-0.24, -0.06, 1.91], "F218": [-1.8, 0.59, 1.23], "Hf198": [-1.48, -0.39, -1.71], "O161": [-1.92, -1.57, -0.23], "O126": [0.33, -0.86, -2.57], "Ga10": [1.18, 1.94, 2.08], "Ga11": [0.94, -2.28, 2.16], "As9": [-0.47, 3.71, 1.64], "O105": [-4.18, 1.3, 0.48], "As7": [-0.62, -4.12, 1.95], "Ga19": [-1.69, 3.75, 3.83]}, "end, those over 0.1 Å from the start": {"H219": [0.33, 0.64, -1.24], "As12": [-0.22, -0.05, 2.35], "F218": [-1.44, 0.51, 1.19], "Hf198": [-1.3, -0.3, -1.83], "O161": [-1.5, -1.49, -0.31], "O126": [0.33, -1.01, -2.84], "O138": [-2.05, 1.57, -1.6], "Ga10": [1.22, 1.95, 2.15], "Ga11": [0.91, -2.29, 2.18], "As9": [-0.45, 3.69, 1.67], "Ga21": [-1.81, -0.21, 4.23], "O105": [-4.13, 1.28, 0.5], "As7": [-0.64, -4.13, 1.93], "Ga19": [-1.66, 3.76, 3.86]}}, "other_routes_in_r²SCAN": ["Its start relaxed to quite another structure."], "run_times": ["r²SCAN relaxation in our DFT code (217 atoms): 143 s on 16 vCPUs (AMD EPYC).", "r²SCAN single point with a search for lower states in our DFT code, 2 runs (216 to 217 atoms): 282 to 302 s each on 32 vCPUs (Intel Xeon).", "sketches of the reaction's routes from a model of springs: 4 s on 2 vCPUs (AMD EPYC).", "searches for saddles and their ends with a learned potential, and not DFT (218 atoms): 96 s on one shared H100.", "r²SCAN single point in our DFT code, 3 runs (218 atoms): 118 to 287 s each on 32 vCPUs (AMD EPYC, Intel Xeon).", "r²SCAN relaxation of a reaction's end in our DFT code, 7 runs (216 to 218 atoms): 173 to 1,952 s each on 32 vCPUs (AMD EPYC, Intel Xeon).", "r²SCAN elastic band in our DFT code (218 atoms): 14,963 s on 32 vCPUs (Intel Xeon).", "r²SCAN relaxation of a reaction's end in our DFT code, 3 runs (217 to 218 atoms): 16 to 22 s each on one H100.", "r²SCAN single point with a search for lower states in our DFT code, 4 runs (217 to 218 atoms): 19 to 46 s each on one H100.", "HSE06 single point with a search for lower states in our DFT code, 5 runs (216 to 218 atoms): 62 to 89 s each on one H100.", "HSE06 single point with a search for lower states in our DFT code (217 atoms): 69 s on one H200.", "HISS single point with a search for lower states in our DFT code, 6 runs (216 to 218 atoms): 80 to 133 s each on one H100.", "RPBE single point with a search for lower states in our DFT code, 4 runs (217 to 218 atoms): 17 to 23 s each on one H100.", "RPBE single point with a search for lower states in our DFT code, 2 runs (216 to 217 atoms): 167 to 192 s each on 32 vCPUs (AMD EPYC, Intel Xeon).", "r²SCAN+rVV10 single point with a search for lower states in our DFT code, 4 runs (217 to 218 atoms): 25 to 30 s each on one H100.", "r²SCAN+rVV10 single point with a search for lower states in our DFT code, 2 runs (216 to 217 atoms): 181 to 193 s each on 32 vCPUs (AMD EPYC).", "LC-ωPBE single point with a search for lower states in our DFT code, 6 runs (216 to 218 atoms): 149 to 879 s each on one H100.", "r²SCAN displacements of hydrogen in our DFT code, 3 runs (218 atoms): 297 to 489 s each on 32 vCPUs (AMD EPYC)."]}